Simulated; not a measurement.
{"formula": "Rb2HgSnTe4", "space_group": "I-42m", "property": "electric field gradients and quadrupole couplings", "method": {"name": "r²SCAN+rVV10", "program": "dft", "known_error": "These runs use's own PAW data, which differ from the ground state's."}, "notes": ["The gradients are for atoms at rest. Vzz is the tensor's principal value of largest size. A coupling is the size of eQVzz/h, for the isotope's tabulated quadrupole moment Q (Stone, IAEA, INDC(NDS)-0833, 2021).", "Spin–orbit coupling is left out, which can move the gradients at and beside Hg, Sn and Te. In our tests it moved some heavy elements' by next to nothing, and Bi's in Bi₂Se₃ by over half.", "We haven't compared a gradient at Hg with measurement, so the known error doesn't cover it.", "The remaining notes are on the crystal's structure and ground state.", "Without spin–orbit coupling, a narrow gap in r²SCAN+rVV10 of a compound of Sb, Te, Hg or Tl can be too wide as well as too narrow.", "With spin–orbit coupling a gap in r²SCAN+rVV10 is usually too narrow, so it needn't be nearer the real one than the gap without."], "caution": "Some of these results are doubtful; see the notes after them.", "values": {"sites": {"Rb": {"Vzz_1e21_V_per_m2": 3.91, "asymmetry": 0.24, "isotope": "87Rb", "quadrupole_coupling_size_MHz": 12.6, "highest_NQR_line_MHz": 6.37}, "Hg": {"Vzz_1e21_V_per_m2": -5.76, "asymmetry": 0.0, "Vzz_axis": "along c", "isotope": "201Hg", "quadrupole_coupling_size_MHz": 53.9, "highest_NQR_line_MHz": 26.9}, "Sn": {"Vzz_1e21_V_per_m2": -1.61, "asymmetry": 0.0}, "Te": {"Vzz_1e21_V_per_m2": -45.1, "asymmetry": 1.0}}}, "structure": {"cell": {"a": 8.789, "c": 7.418}, "sites": [["Rb", "4c", 0, 0.5, 0], ["Hg", "2a", 0, 0, 0], ["Sn", "2b", 0, 0, 0.5], ["Te", "8i", 0.1726, 0.1726, 0.2615]], "relaxed_in": "r²SCAN+rVV10", "starting_structure": "a measured one from the Crystallography Open Database"}, "ground_state": {"method": "r²SCAN+rVV10", "program": "dft", "energy_above_hull_meV_per_atom": 0, "magnetic_order": "none"}, "notes_on_the_results": {"notes": ["Where the asymmetry is near 1, Vzz's sign and axis say little."]}, "run_times": {"this_property": ["r²SCAN+rVV10 single point with electric field gradients (8 atoms, 5×5×5 k-mesh): 12 s on 4 vCPUs (Intel Xeon)."]}}